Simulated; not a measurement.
{"property": "adsorption energy", "adsorbate": "N", "adsorbate_name": "nitrogen atom", "adsorbate_formula": "N", "surface": "a free monolayer of MoS₂", "series": ["Adsorption of single atoms on a free monolayer of MoS₂, changing the element", "Adsorption of NHx on a free monolayer of MoS₂, changing the number of H", "Adsorption of N on layered materials, changing the material"], "definition": "The energy of the slab with one adsorbate, less those of the relaxed clean slab and the free adsorbate, so that a negative one means binding. It has no zero-point, thermal or spin–orbit term.", "method": "Plane-wave PAW DFT, with a dipole correction and Gaussian smearing of 0.01 eV, extrapolated to none. r²SCAN+rVV10 relaxed the slabs at a cutoff of 570 eV with a shifted 2×2 mesh. rev-vdW-DF2, RPBE-D3, HSE06-D3 and ωB97M-V are self-consistent single points on those structures, at 510 eV (570 for ωB97M-V). D3 is the dftd3 library's, with zero damping for RPBE and Becke–Johnson damping for HSE06. The free adsorbate is in a box, at Γ. The DFT code's cutoffs are the middle of a smooth edge, and its single points have its search for lower electronic states. Its runs with the adsorbate are spin-polarised, with the total moment held.", "slab": "The sheet has the bulk crystal's lattice, and one atom is held so that it can't drift. Its cell has 32 S and 16 Mo, and one adsorbate on one side, which is 0.72 per nm².", "search": "The learned potential PET-MAD with D3 proposed poses from 64 starts and 8 further moves. DFT took a few steps in 6 trials, starting with 1 or 3 unpaired electrons, and went on to relax 2. The search didn't look for reactions with the surface or for sites beneath it, which may lie lower. Starts were put in contact, so a barrier may lie between the gas and a structure here.", "known_errors": "Against 9 measured energies of hydrocarbons, N₂ and CO on graphite or graphene, r²SCAN+rVV10 passed our check. It missed them by 0.01 eV on average (3% of their mean), and changes between like cases by 0.02 eV (7%). The other methods' errors in the energies were 6% in rev-vdW-DF2 and 6% in RPBE-D3. None of those adsorbates was a radical or a reactive fragment, so this case counts as unchecked. In 76 adsorptions of molecules on silicon and, less often, its oxide and nitride, mostly weak ones, the mean differences from our values corrected to CCSD(T) were 8% (0.05 eV) for r²SCAN+rVV10, 10% for rev-vdW-DF2, 12% for ωB97M-V, 15% for RPBE-D3 and 17% for HSE06-D3. In 70 random cases, two searches that were at least as thorough as this one differed by over 0.05 eV in five (by up to 1.2 eV, or about 50%), and in a sixth only one of them found a minimum with the molecule whole. So a lower structure is missed in a few per cent or more. In 25 cases, 1.3 to 2 times the area moved the energy by 0.02 eV on average (1%), and 0.19 at most. In 27 cases on nine crystalline faces, a slab half as thick again moved it by 0.01 eV on average (1%) and 0.08 at most, but on rutile TiO₂(110) the thickness moved it by up to 0.3 eV (12%).", "adsorption_energy_eV": {"r²SCAN+rVV10": -1.12, "rev-vdW-DF2": -1.46, "RPBE-D3": -1.42, "HSE06-D3": -1.05, "ωB97M-V": -0.69}, "the_same_from_half_of_N2_eV": {"r²SCAN+rVV10": 3.67, "rev-vdW-DF2": 3.7, "RPBE-D3": 3.64, "HSE06-D3": 3.85, "ωB97M-V": 4.32}, "in_r²SCAN+rVV10": {"geometry": {"about": "A bond here is a distance within 0.4 Å of the sum of two covalent radii, or 0.3 Å with H.", "binding": "It is bonded to 1 S of the surface.", "bonds_to_the_surface": {"adsorbate N to surface S (which had bonds to 3 Mo)": {"ang": [1.53], "bond_index_ICOBI": [1.41]}}, "height_of_its_lowest_N_over_the_outermost_S_ang": 1.5, "largest_move_in_the_slab_but_for_H_ang": {"Mo": 0.04}, "shortest_distance_to_its_periodic_images_ang": 12.69}, "parts_of_the_energy_eV": {"straining_the_slab": 0.05, "joining_the_two_in_those_shapes": -1.17}, "rVV10's_term_within_the_whole_eV": -0.09, "bader_charges_e": {"net_on_the_adsorbate's_atoms": -1.03, "at_its_closest_bonds_before_and_after": {"surface S (which had bonds to 3 Mo)": [-0.66, 0.39]}}, "shift_of_the_vacuum_level_on_adsorption_eV": 0.33, "moments_muB": {"free_adsorbate": 3.0, "clean_slab": 0.0, "slab_with_the_adsorbate": 1.0, "of_which_on_the_adsorbate_by_hirshfeld": 0.64, "largest_on_an_atom_of_the_slab": {"Mo": 0.22}}, "vibrations": {"about": "Harmonic and unscaled. The slab is fixed but for atoms bonded to the adsorbate (unless 6.5 or more times as heavy as their partner), so some modes are partly the slab's. The zero-point change is with all of it fixed. The adsorbed list has only modes with over 12% of their kinetic energy on the adsorbate. Modes against the surface are rough, and those under 100 cm⁻¹ aren't listed.", "adsorbed_per_cm": [995], "change_of_zero_point_energy_on_adsorption_eV": 0.07}, "other_relaxed_structures": [{"binding": "It is bonded to 1 Mo and 1 S of the surface. Within the slab 1 Mo–S bond opened.", "closest_bonds": ["adsorbate N to surface S (which had bonds to 3 Mo), 1.58 Å", "adsorbate N to surface Mo (which had bonds to 6 S), 2.14 Å"], "energy_from_the_same_zero_eV": -0.65}], "structure": {"about": "In Å, from the slab's nearest atom, with z along the outward normal.", "cell_ang": [[12.693, 0.0, 0.0], [-6.346, 10.992, 0.0], [0.0, 0.0, 20.0]], "adsorbate": ["N -0.11 0.06 1.53"], "nearest_atoms_of_the_slab": ["S 0.00 0.00 0.00", "S -3.21 0.02 0.04", "S -1.62 2.77 0.04", "S -1.62 -2.73 0.03", "S 1.56 2.77 0.03", "Mo -1.64 0.95 -1.52", "S 1.55 -2.74 0.03", "S 3.15 0.02 0.03", "Mo -0.04 -1.85 -1.55", "Mo 1.58 0.96 -1.55"]}}, "orbital_levels_from_the_vacuum_eV": {"about": "A thin slab's edges differ from a thick crystal's, and may be those of either face. An empty level within 1.2 eV of the vacuum is left out.", "r²SCAN+rVV10": {"clean_slab_over_the_whole_zone": {"highest_filled": -6.16, "lowest_empty": -4.4}, "free_adsorbate": {"highest_filled": -8.85, "lowest_empty": -3.11}, "clean_slab_on_the_mesh": {"highest_filled": -6.19, "lowest_empty": -4.34}, "with_the_adsorbate_on_the_mesh": {"highest_filled": -6.2, "lowest_empty": -5.42, "shares_of_those_on_the_adsorbate": [0.4, 0.41]}}, "HSE06": {"clean_slab_over_the_whole_zone": {"highest_filled": -6.38, "lowest_empty": -4.23}, "free_adsorbate": {"highest_filled": -9.79, "lowest_empty": -2.74}, "clean_slab_on_the_mesh": {"highest_filled": -6.44, "lowest_empty": -4.16}, "with_the_adsorbate_on_the_mesh": {"highest_filled": -6.51, "lowest_empty": -5.04, "shares_of_those_on_the_adsorbate": [0.35, 0.38]}}}, "runs_below": "They are those on the slab with its adsorbate, and any that ran out of memory. The references' had like inputs, and are left out with their warnings. The first steps were stopped after six on purpose, which the DFT code can call a failure.", "run_times": ["search for poses with the learned potential PET-MAD-S 1.6.0 and D3 (49 atoms): 121 s on 16 vCPUs (AMD EPYC).", "r²SCAN+rVV10 first steps from several poses in the DFT code, 2 runs (49 atoms): 385 to 647 s each on 8 vCPUs (AMD EPYC).", "r²SCAN+rVV10 forces at displaced structures, for vibrations, in the DFT code (49 atoms): 1,473 s on 8 vCPUs (AMD EPYC).", "r²SCAN+rVV10 single point, 2 runs (49 atoms): 238 to 543 s each on 8 vCPUs (AMD EPYC).", "rev-vdW-DF2 and RPBE single points (49 atoms): 257 s on 8 vCPUs (AMD EPYC).", "HSE06 single point (49 atoms): 46 s on one H100.", "ωB97M-V single point (49 atoms): 142 s on one H200."]}